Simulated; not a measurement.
{"formula": "Mg4AuBi", "space_group": "Pmc2_1", "property": "optical response and colour of a metal", "method": {"name": "r²SCAN", "program": "dft", "known_error": "In our tests on 21 metals, its reflectance near 633 nm missed the measured one by 4 percentage points in the median, but by 19 to 28 in copper, TiN and AuAl₂, and in an earlier test by 38 in VN."}, "notes": ["The spectrum is that of independent particles, without local fields or spin–orbit coupling. The free electrons' damping isn't calculated, but taken as 0.1 eV. The transitions between bands are smeared by 0.1 eV, and their lifetimes, which would smooth peaks and dips, are left out.", "A reflectance is a flat surface's at normal incidence, and the colour is that of its mirror reflection in daylight. They and ε are means over polarisations. The film is free-standing and has that mean ε, and the sunlight is AM1.5G. The sphere is far smaller than the wavelength, and a value for a range is a mean over photon energy.", "The lowest plasmon is taken as the first energy at which ε₁ rises through zero with an ε₂ under 2, or under 5 if that zero is sharp. The strongest peak of energy loss can lie far higher. Over 8 eV ε₁ often grazes zero, so the plasmon can be many eV wide, and another zero could have counted. Its energy hasn't been tested against measurement."], "caution": "The crystal's structure or ground state is in some doubt; see the notes after the results.", "structure": {"cell": {"a": 4.295, "b": 8.856, "c": 7.098}, "sites": [["Mg", "2a", 0, 0.1252, 0], ["Mg", "2a", 0, 0.3256, 0.4149], ["Mg", "2b", 0.5, 0.2192, 0.7066], ["Mg", "2b", 0.5, 0.4352, 0.0783], ["Au", "2a", 0, 0.3906, 0.7927], ["Bi", "2b", 0.5, 0.1093, 0.3038]], "relaxed_in": "r²SCAN", "starting_structure": "a calculated one, made by putting other elements into a structure from the Materials Project or the Crystallography Open Database and relaxing it with the learned potential PET-OMat"}, "values": {"unscreened_plasma_energy_of_free_electrons_eV": 3.73, "least_unscreened_plasma_energy_over_polarisations_eV": 2.74, "polarisation_of_plasmon_and_onset": "along a", "lowest_plasmon_eV": 12.11, "interband_onset_eV": null, "reflectance_percent": {"450 nm": 64, "550 nm": 63, "633 nm": 58, "650 nm": 59}, "permittivity_at_633_nm": {"ε1": -0.34, "ε2": 28}, "interband_ε2": {"0.5 eV": 51, "0.75 eV": 32, "1 eV": 35, "1.25 eV": 32, "1.5 eV": 26, "2 eV": 28, "3 eV": 15, "5 eV": 4.2}, "plasmonic_quality_−ε1/ε2_at_633_nm": 0.01, "colour_CIELAB": {"L*": 83, "a*": -1, "b*": -2, "C*": 3}, "sunlight_absorbed_by_an_opaque_piece_percent": 38, "daylight_through_a_10_nm_film_percent": 15, "width_of_hyperbolic_range_eV": 0.0, "absorption_of_a_small_sphere_in_water_um2_per_um3": {"400 to 700 nm": 12, "700 to 1350 nm": 4.8}, "mean_interband_ε2_from_800_to_2500_nm": 33}, "ground_state": {"method": "r²SCAN", "program": "dft", "energy_above_hull_meV_per_atom": 48, "magnetic_order": "none"}, "notes_on_the_results": {"notes": ["The free electrons' plasma energy is 3.73 eV (4.2 along a, 2.7 along b and 4.0 along c). The plasmon is given for light polarised along a, where the crystal conducts best. That polarisation's ε₁ first rises through zero at 1.50 eV, but with an ε₂ of 15 that is too damped to count as a plasmon. The lowest zero that is sharp, or has little loss, is the plasmon at 12.11 eV.", "For light polarised along a, the ε₂ of the transitions between bands is already over 1 at 0.3 eV, the lowest energy that is looked at, so no onset is given. A clear window, in which it stays under 1 just above the plasmon, is looked for only where the plasmon lies under 5 eV.", "At 633 nm, by axis, ε is 4.2 + 18i along a, 2.2 + 39i along b and −7.5 + 27i along c. Depending on the polarisation, it reflects 48% along a, 63% along b and 64% along c, a contrast of 16 points.", "The absorption of a small sphere of it in water has no strong, clear peak between 0.5 and 5 eV, but rises to 118 μm² per μm³ by 5 eV. The sphere's plasmon needs ε₁ near −3.5 and a small ε₂.", "From 0.51 eV to 2.67 eV, ε₁ is negative for one polarisation and positive for another. But to count as hyperbolic it has to be larger in size than ε₂ in both, and no such range is 0.05 eV wide. Within that stretch it comes nearest at 0.72 eV, where ε is −35 + 42i along a, 22 + 26i along b and −4.0 + 41i along c.", "The remaining notes are on the crystal's structure and ground state.", "Another structure of this formula, one from Alexandria in space group P4/mmm, lies 28 meV per atom below the crystal."]}, "run_times": {"this_property": ["r²SCAN single point with independent-particle optics (12 atoms, 240 k-points, 120-point k-mesh for the optics, 152 bands, k·p interpolation between the k-points): 2.6 min on 4 vCPUs (AMD EPYC)."]}}